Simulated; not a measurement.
{"material": "amorphous SiO₂/largely crystalline HfO₂ with an oxide layer of 50% Ge and 50% Zr", "family": "dipole layers between amorphous silica and largely crystalline hafnia", "design": {"dopant": "Ge", "codopant": "Zr", "share": 50}, "added_cations_1e14_per_cm2": {"Ge": 3.63, "Zr": 3.63}, "method": "Learned potentials made this structure. NEP89 quenched the two films, and PET-MAD relaxed them, and then, with every mass set to 25 u, melted the middle of the stack at 5000 K, held it at 3200 K for 4.5 ps, cooled it to 1400 K in 9 ps and then to 100 K, and relaxed it. r²SCAN at 500 eV (PAW, Γ point, dipole correction) then relaxed it for up to 12 steps, towards 0.12 eV/Å. Atoms tagged 0 stayed where the potentials put them, and those tagged 2 moved as one body. The undoped stacks' and crystalline oxides' values were calculated beforehand in the DFT code, with the same PAW files. A threshold shift is the vacuum step of a blank, which is the same stack with a layer of HfO₂, less this stack's.", "check_against_measurements": "This method missed its check: for six elements, differences between mean shifts were 0.32 V off, where 0.25 was allowed and predicting no change gives 0.44. That supports a large change's direction, and not its size. The other quantities are unchecked. No measured shift was compared for Ge. No measured shift was compared for Zr.", "limits": "There is no silicon channel, gate metal or fixed charge, and the layer was put at the interface by hand. The potentials have no explicit long-range electrostatics. PET-MAD's energies favour large dipoles more than r²SCAN's do, so it probably exaggerates differences between layers. The slab's free faces can set its gap. The melt's height is fixed by an assumed volume for each oxide, which the added thickness mostly repeats.", "note": "This is one small glass. Its step scatters from glass to glass by 0.6 to 1.2 V, depending on the layer, so only the mean of many is a prediction. A state's shares are as the DFT code divides it among the atoms, and another division would give other shares.", "zero_of_the_shifts": "The blank only adds HfO₂ to HfO₂, which should shift nothing, yet its vacuum step lies 0.26 ± 0.05 V from that of the stack with no layer, for an unknown cause. So the zero of these shifts is unsure by about that much, and those from the blank were mostly more negative than the measured ones. This layer's mean shift is negative from the blank and positive from the stack with no layer, so the calculation doesn't show which way it moves a threshold.", "threshold_shift_of_all_cells_V": {"mean": -0.046, "standard_error": 0.062, "cells": 127, "mean_from_the_stack_with_no_layer": 0.218}, "r2SCAN": {"vacuum_step_hafnia_less_silica_eV": 0.318, "slab_gap_eV": 3.174, "highest_filled_state_shares": {"O": 0.95, "Si": 0.0, "Hf": 0.05, "Ge": 0.0, "Zr": 0.0}, "lowest_empty_state_shares": {"O": 0.62, "Si": 0.07, "Hf": 0.02, "Ge": 0.28, "Zr": 0.01}, "threshold_shift_V": -0.772, "largest_force_left_eV_per_angstrom": 0.087, "dopants": {"Ge": {"effective_coordination_number": 3.84, "oxygen_bond_angstrom": 1.743, "share_of_its_oxygens_on_Si": 0.5, "share_of_its_oxygens_on_Hf": 0.36}, "Zr": {"effective_coordination_number": 5.43, "oxygen_bond_angstrom": 2.099, "share_of_its_oxygens_on_Si": 0.16, "share_of_its_oxygens_on_Hf": 0.79}}, "Si_O_Si_bridges": 41, "oxygens_on_one_Si": 14, "O_O_bonds": 0}, "structure_from_the_learned_potentials": {"cell_angstrom": [10.5, 10.5, 30.0], "elements": "O O Si Si Si O O O Si O O Si O O Si O Si O Si Si O O O O O Si O Si O O O O Si O Si Si O O Si O O O O Si O O O O O O Si O O Si O O O O O O Si O Si O Si Si O O O Si Si O O O O O O O Hf O O Hf O Hf O Hf Hf O Hf O Hf Hf O O Hf O O O Hf O O O O O O Hf O O Hf O O Hf O O Hf O Hf O Hf O Hf Hf Hf O Hf O Hf O O O Hf O O O O O O O O O Hf O O Hf O Ge Zr O Zr O O O Zr O Zr O O O O O Ge O O O Ge O O Ge", "tags": "111000111001100110111010000111100000001000100111101011110011111010111000221111211121221112211211222122211221112111112111122122111212121122111112111111111111111111111111", "positions_angstrom": [[4.27, 9.172, 10.59], [9.666, 0.974, 10.719], [10.125, 6.548, 10.465], [5.177, 0.056, 7.189], [10.236, 8.836, 7.575], [8.065, 0.122, 8.888], [3.926, 7.155, 12.37], [1.662, 0.155, 10.838], [4.88, 1.292, 13.009], [1.141, 4.42, 7.969], [4.697, 5.555, 6.009], [1.993, 1.658, 13.842], [4.984, 0.369, 14.328], [2.021, 5.082, 5.604], [1.091, 3.98, 6.402], [5.818, 7.471, 14.241], [4.142, 4.96, 15.984], [6.965, 6.523, 7.152], [9.123, 10.131, 9.99], [4.717, 5.04, 9.705], [1.013, 6.35, 9.652], [5.476, 10.496, 8.752], [8.698, 6.722, 9.626], [4.266, 1.364, 6.79], [8.49, 2.088, 7.16], [3.159, 6.142, 6.134], [2.283, 10.496, 5.819], [4.9, 0.149, 10.271], [9.896, 5.152, 11.31], [2.12, 0.39, 14.862], [4.705, 6.645, 9.894], [9.384, 10.019, 6.779], [2.674, 8.983, 6.332], [4.204, 9.258, 6.91], [2.622, 1.268, 6.802], [8.585, 3.684, 6.816], [8.774, 4.814, 7.996], [2.877, 6.382, 7.722], [2.349, 1.327, 9.901], [6.706, 0.15, 6.583], [2.934, 7.616, 5.451], [1.292, 8.655, 7.164], [1.356, 2.498, 10.482], [8.154, 0.487, 7.31], [1.854, 2.555, 6.224], [8.473, 9.287, 11.208], [3.159, 4.624, 9.641], [4.06, 3.382, 16.17], [5.41, 4.247, 10.934], [9.471, 7.399, 7.382], [6.342, 3.752, 12.123], [7.084, 4.106, 6.225], [6.319, 7.745, 11.512], [0.595, 1.303, 11.357], [5.615, 0.582, 11.691], [4.194, 5.527, 14.452], [10.009, 3.853, 5.97], [5.543, 4.683, 8.372], [7.53, 9.932, 15.573], [10.427, 7.717, 11.567], [9.328, 8.584, 12.404], [7.021, 5.212, 12.778], [4.239, 7.068, 13.967], [2.164, 1.002, 8.362], [4.748, 7.724, 11.084], [2.068, 5.464, 8.785], [3.293, 1.614, 12.828], [3.92, 1.437, 10.134], [9.032, 1.591, 15.072], [8.352, 6.4, 8.015], [6.032, 5.204, 6.899], [10.206, 9.215, 9.156], [9.388, 3.323, 22.905], [1.882, 10.184, 22.286], [9.424, 4.406, 14.03], [10.017, 1.847, 20.947], [10.167, 3.159, 18.83], [7.54, 1.106, 20.63], [3.325, 8.584, 22.734], [3.058, 8.056, 20.812], [7.764, 4.031, 20.902], [9.162, 8.467, 19.189], [9.967, 8.667, 24.549], [5.924, 3.55, 21.712], [1.913, 1.589, 24.211], [3.094, 1.547, 22.548], [9.248, 2.7, 16.697], [4.942, 5.594, 21.472], [7.183, 5.719, 17.638], [4.142, 3.366, 22.701], [8.7, 1.404, 22.7], [0.671, 0.094, 20.655], [5.55, 1.396, 18.13], [6.824, 4.74, 23.445], [5.995, 0.165, 21.678], [8.053, 8.87, 20.903], [9.779, 7.017, 22.664], [7.226, 7.73, 24.476], [5.95, 6.604, 23.524], [5.308, 9.511, 20.031], [9.893, 10.159, 22.41], [1.518, 3.539, 22.411], [1.994, 8.635, 24.365], [6.717, 2.095, 22.776], [8.21, 6.075, 16.003], [0.639, 6.91, 24.124], [1.736, 6.799, 22.426], [4.734, 1.636, 20.97], [6.426, 7.733, 20.473], [2.496, 5.097, 20.71], [1.906, 5.014, 24.434], [1.14, 0.056, 17.446], [5.274, 5.548, 16.977], [0.001, 4.395, 16.429], [6.746, 10.489, 17.336], [0.237, 8.532, 20.588], [8.733, 5.227, 22.666], [1.872, 3.03, 14.634], [0.976, 3.521, 20.314], [5.631, 2.761, 13.144], [1.207, 6.832, 20.369], [3.036, 5.16, 22.725], [0.525, 3.372, 24.105], [5.169, 7.024, 19.051], [8.396, 8.527, 23.071], [9.909, 1.407, 24.393], [3.736, 9.927, 15.575], [10.451, 5.253, 20.779], [2.579, 6.84, 18.702], [7.392, 10.32, 23.069], [4.002, 2.013, 19.05], [9.929, 5.198, 24.446], [7.823, 3.912, 17.843], [5.41, 8.375, 22.287], [7.393, 6.778, 22.055], [0.368, 6.844, 15.173], [3.955, 6.75, 23.786], [4.321, 0.008, 22.972], [2.892, 1.27, 17.335], [8.237, 1.386, 17.824], [8.38, 2.576, 19.591], [0.636, 1.565, 12.924], [5.158, 3.717, 19.589], [0.701, 10.257, 23.999], [10.192, 10.293, 18.87], [6.874, 7.034, 12.977], [4.063, 5.363, 19.467], [7.875, 6.702, 19.234], [1.451, 7.105, 16.861], [2.26, 10.116, 19.276], [2.582, 3.629, 18.718], [10.307, 9.645, 16.224], [2.047, 3.22, 16.614], [8.529, 7.366, 13.191], [3.727, 8.738, 18.913], [2.62, 5.414, 16.489], [4.889, 9.473, 17.164], [9.697, 9.673, 13.508], [7.477, 9.043, 18.353], [0.516, 1.84, 16.839], [8.814, 4.504, 12.445], [7.853, 3.206, 11.763], [2.146, 1.751, 20.652], [3.377, 8.108, 14.801], [9.155, 10.327, 15.092], [0.067, 7.182, 18.318], [2.361, 8.906, 17.007], [9.75, 5.563, 15.347]]}, "structure_after_r2SCAN": {"cell_angstrom": [10.5, 10.5, 30.0], "elements": "O O Si Si Si O O O Si O O Si O O Si O Si O Si Si O O O O O Si O Si O O O O Si O Si Si O O Si O O O O Si O O O O O O Si O O Si O O O O O O Si O Si O Si Si O O O Si Si O O O O O O O Hf O O Hf O Hf O Hf Hf O Hf O Hf Hf O O Hf O O O Hf O O O O O O Hf O O Hf O O Hf O O Hf O Hf O Hf O Hf Hf Hf O Hf O Hf O O O Hf O O O O O O O O O Hf O O Hf O Ge Zr O Zr O O O Zr O Zr O O O O O Ge O O O Ge O O Ge", "tags": "111000111001100110111010000111100000001000100111101011110011111010111000221111211121221112211211222122211221112111112111122122111212121122111112111111111111111111111111", "positions_angstrom": [[4.29, 9.152, 10.593], [9.685, 0.939, 10.73], [10.125, 6.533, 10.47], [5.177, 0.056, 7.189], [10.236, 8.836, 7.575], [8.065, 0.122, 8.888], [3.918, 7.226, 12.464], [1.688, 0.108, 10.797], [4.952, 1.221, 13.01], [1.141, 4.42, 7.969], [4.697, 5.555, 6.009], [2.082, 1.444, 13.816], [5.071, 0.287, 14.315], [2.021, 5.082, 5.604], [1.091, 3.98, 6.402], [5.838, 7.53, 14.282], [4.435, 4.763, 15.867], [6.965, 6.523, 7.152], [9.116, 10.117, 9.993], [4.724, 5.021, 9.727], [1.013, 6.342, 9.65], [5.476, 10.496, 8.752], [8.7, 6.714, 9.622], [4.266, 1.364, 6.79], [8.49, 2.088, 7.16], [3.159, 6.142, 6.134], [2.283, 10.496, 5.819], [4.919, 0.126, 10.28], [9.893, 5.151, 11.318], [2.22, 0.121, 14.738], [4.654, 6.616, 9.963], [9.384, 10.019, 6.779], [2.674, 8.983, 6.332], [4.204, 9.258, 6.91], [2.622, 1.268, 6.802], [8.585, 3.684, 6.816], [8.774, 4.814, 7.996], [2.877, 6.382, 7.722], [2.376, 1.305, 9.906], [6.706, 0.15, 6.583], [2.934, 7.616, 5.451], [1.292, 8.655, 7.164], [1.377, 2.457, 10.502], [8.154, 0.487, 7.31], [1.854, 2.555, 6.224], [8.457, 9.256, 11.19], [3.164, 4.6, 9.619], [4.328, 3.18, 15.964], [5.466, 4.24, 10.939], [9.471, 7.399, 7.382], [6.38, 3.746, 12.154], [7.084, 4.106, 6.225], [6.314, 7.685, 11.54], [0.624, 1.242, 11.356], [5.683, 0.546, 11.666], [4.381, 5.437, 14.367], [10.009, 3.853, 5.97], [5.543, 4.683, 8.372], [7.621, 10.023, 15.512], [10.43, 7.712, 11.553], [9.328, 8.57, 12.39], [7.04, 5.202, 12.854], [4.274, 7.026, 14.05], [2.164, 1.002, 8.362], [4.735, 7.71, 11.144], [2.068, 5.464, 8.785], [3.366, 1.485, 12.784], [3.946, 1.42, 10.127], [9.272, 1.626, 15.094], [8.352, 6.4, 8.015], [6.032, 5.204, 6.899], [10.206, 9.215, 9.156], [9.733, 3.127, 22.939], [2.227, 9.987, 22.32], [9.531, 4.455, 14.068], [10.306, 1.646, 20.954], [10.419, 3.042, 18.884], [7.803, 0.946, 20.659], [3.669, 8.388, 22.769], [3.424, 7.896, 20.812], [8.089, 3.867, 20.948], [9.474, 8.216, 19.252], [10.311, 8.471, 24.584], [6.289, 3.338, 21.802], [2.257, 1.392, 24.245], [3.438, 1.351, 22.582], [9.504, 2.65, 16.776], [5.336, 5.465, 21.459], [7.407, 5.64, 17.707], [4.486, 3.169, 22.735], [9.044, 1.208, 22.735], [1.018, -0.075, 20.697], [5.705, 1.094, 18.206], [7.168, 4.543, 23.48], [6.339, -0.123, 21.685], [8.302, 8.668, 20.907], [10.124, 6.821, 22.698], [7.57, 7.534, 24.51], [6.295, 6.407, 23.559], [5.741, 9.177, 19.968], [10.238, 9.962, 22.444], [1.862, 3.343, 22.446], [2.338, 8.439, 24.399], [7.063, 1.896, 22.837], [8.465, 6.079, 16.108], [0.984, 6.714, 24.159], [2.081, 6.603, 22.46], [4.99, 1.297, 21.01], [6.709, 7.385, 20.552], [2.858, 4.895, 20.709], [2.25, 4.818, 24.468], [1.266, -0.091, 17.353], [5.602, 5.306, 16.818], [0.243, 4.305, 16.433], [7.013, 10.302, 17.39], [0.635, 8.359, 20.607], [9.077, 5.031, 22.7], [1.995, 2.802, 14.644], [1.266, 3.346, 20.348], [5.666, 2.713, 13.126], [1.599, 6.66, 20.365], [3.381, 4.964, 22.76], [0.869, 3.176, 24.14], [5.687, 6.608, 18.972], [8.74, 8.33, 23.105], [10.253, 1.21, 24.427], [3.896, 9.93, 15.698], [10.824, 5.103, 20.802], [3.017, 6.662, 18.681], [7.737, 10.124, 23.103], [4.158, 1.635, 19.16], [10.274, 5.001, 24.48], [8.085, 3.841, 17.899], [5.754, 8.179, 22.322], [7.756, 6.58, 22.121], [0.64, 6.76, 15.238], [4.299, 6.554, 23.82], [4.665, -0.189, 23.007], [3.171, 0.973, 17.04], [8.457, 1.278, 17.846], [8.652, 2.41, 19.63], [0.706, 1.44, 12.921], [5.42, 3.404, 19.708], [1.045, 10.06, 24.033], [10.573, 10.108, 18.919], [6.876, 7.027, 13.028], [4.422, 5.059, 19.456], [8.253, 6.525, 19.32], [1.855, 6.938, 16.845], [2.861, 10.183, 19.306], [2.877, 3.306, 18.709], [10.407, 9.663, 16.151], [2.359, 3.048, 16.566], [8.539, 7.359, 13.186], [4.061, 8.59, 18.906], [2.936, 5.182, 16.478], [5.167, 9.23, 17.139], [9.723, 9.672, 13.463], [8.031, 8.845, 18.118], [0.779, 1.764, 16.935], [8.855, 4.533, 12.518], [7.905, 3.231, 11.821], [2.404, 1.597, 20.75], [3.407, 7.907, 15.044], [9.257, 10.371, 15.04], [0.474, 7.016, 18.335], [2.554, 8.808, 17.147], [9.971, 5.528, 15.433]]}, "run_times": ["melt and quench of 2 cells with the learned potential PET-MAD, 64 runs (168 atoms): 2,109 to 6,136 s each on 4 vCPUs (AMD EPYC, Intel Xeon).", "r²SCAN relaxation, 128 runs (168 atoms): 109 to 1,569 s each on 16 vCPUs (AMD EPYC, Intel Xeon).", "HSE06 single point, 4 runs (168 atoms): 424 to 1,477 s each on 16 vCPUs (AMD EPYC, Intel Xeon)."]}